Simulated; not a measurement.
{"formula": "In2CrF6", "space_group": "C2/m", "property": "magnetic ground state among collinear orders", "method": {"name": "r²SCAN+U+rVV10 (U = 1 eV on Cr)", "program": "dft", "known_error": "On oxides and halides with a U in our tests, it told rightly whether a magnet has a net moment or is an antiferromagnet in 158 of 184, missed measured ordered moments by 0.3 μB on average, and gave an order to 10 of 11 that really have none. Its competing phases and elements may have used any of our builds. Put on one zero, their energies agreed within 0.13 meV per atom in nine of ten, but about one magnetic run in fifty ended in another state."}, "notes": ["The moments are spins alone, and a site's is that within a sphere whose radius is about 0.4 of its atom's shortest bond."], "caution": "Some of these results are doubtful; see the notes after them.", "values": {"magnetic_order": "antiferromagnetic", "kind_of_order_is_decided_in_this_method": true, "net_moment_μB_per_formula_unit": 0.0, "site_moments_μB": {"Cr": [2.4, -2.4]}, "list_of_orders": [{"order": "the ground state's order (spins opposed in all of the Cr–Cr pairs at 5.15 Å, half at 5.24 Å and none at 5.49 Å)", "energy_meV_per_magnetic_atom": -0.6}, {"order": "spins opposed in all of the Cr–Cr pairs at 5.15 Å, half at 5.24 Å and all at 5.49 Å", "energy_meV_per_magnetic_atom": -0.5}, {"order": "spins opposed in none of the Cr–Cr pairs at 5.15 Å, all at 5.24 Å and all at 5.49 Å", "energy_meV_per_magnetic_atom": -0.3}, {"order": "spins opposed in none of the Cr–Cr pairs at 5.15 Å, none at 5.24 Å and all at 5.49 Å", "energy_meV_per_magnetic_atom": -0.1}, {"order": "parallel spins", "energy_meV_per_magnetic_atom": 0}]}, "structure": {"cell": {"a": 9.13, "b": 5.15, "c": 5.487, "beta": 90.73}, "sites": [["In", "4i", 0.3069, 0, 0.6107], ["Cr", "2a", 0, 0, 0], ["F", "4i", 0.208, 0, 0.9647], ["F", "8j", 0.0166, 0.255, 0.2501]], "relaxed_in": "r²SCAN+U+rVV10 (U = 1 eV on Cr)", "starting_structure": "a calculated one from the Alexandria database"}, "ground_state": {"method": "r²SCAN+U+rVV10", "program": "dft", "energy_above_hull_meV_per_atom": 49}, "notes_on_the_results": {"notes": ["By their coarse meshes of k-points, the list's energies can be several meV off.", "Spins are opposed in all of the Cr–Cr pairs at 5.15 Å and in half at 5.24 Å. The spins form alternating (110) layers, 4.5 Å apart.", "This is the lowest state found from seven collinear starts. The list's distances and energies, per Cr, are from rougher runs with fewer k-points, on the structure relaxed from parallel spins. With the full k-points, and relaxed only where that promised a gain, this state lies 1.1 meV per Cr below parallel spins. Relaxing this order promised next to no gain, so its structure is the one to which the parallel start relaxed. The list leaves out further states, from −0.1 up.", "The electrons with a U may settle in several states, and this is the lowest that a search found in this cell.", "The crystal comes out as a metal with its U, which suits insulators: a U favours moments, and an order of charges or orbitals that would open a gap can be missed."]}}